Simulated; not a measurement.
{"formula": "Ca3Ga2Sn4", "space_group": "C2/m", "property": "Bader charges", "method": {"name": "r²SCAN, with Bader's analysis of the density", "program": "our DFT code", "known_error": "In our tests on over 100 crystals, our DFT code's and VASP's mean charges of an element differed by 0.01 e in the median, and by about 0.3 e at most, in perchlorates, where our DFT code's match a calculation with all the electrons."}, "notes": ["Sites are numbered by element in the order of the structure's list, and are given only where an element's atoms differ by 0.05 e or more.", "A Bader charge is not an oxidation state: in a salt it's usually smaller, and in an alloy it also counts how the atoms share the space.", "Our own script averages the atoms' charges, and gives any maximum of the density on a bond between two like atoms of a non-metal or metalloid to those atoms.", "Electrons between the atoms, as in an electride, count as an atom's unless the density has a maximum there.", "The values leave out spin–orbit coupling."], "values": {"mean_charges_e": {"Ca": 1.38, "Ga": -0.32, "Sn": -0.87}, "charges_of_unlike_sites_e": {"Sn1": -0.74, "Sn2": -1.01}, "mean_basin_volumes_Å3": {"Ca": 15.3, "Ga": 23.6, "Sn": 38.5}}, "structure": {"cell": {"a": 16.647, "b": 4.418, "c": 7.196, "beta": 110.79}, "sites": [["Ca", "2a", 0, 0, 0], ["Ca", "4i", 0.1397, 0, 0.6099], ["Ga", "4i", 0.3412, 0, 0.0408], ["Sn", "4i", 0.2057, 0, 0.2033], ["Sn", "4i", 0.4927, 0, 0.6862]], "relaxed_in": "r²SCAN", "starting_structure": "a calculated one from the Alexandria database"}, "ground_state": {"method": "r²SCAN", "program": "our DFT code", "energy_above_hull_meV_per_atom": 97, "magnetic_order": "none"}, "run_times": {"this_property": ["Our DFT code, r²SCAN single point with Bader charges (9 atoms, 384 k-points): 26 s on 16 vCPUs (Intel Xeon)."]}}